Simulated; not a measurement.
{"formula": "Pb2IrBr8", "space_group": "P-1", "property": "relaxed structure and formation energy", "method": {"name": "r²SCAN+rVV10", "program": "The DFT code, and the DFT code for spin–orbit coupling, in r²SCAN's locally collinear form", "known_error": "On layered crystals in our tests, it missed measured formation enthalpies by 0.08 eV per atom and volumes by 1.9% on average. Its competing phases and elements may have used any of our builds. Put on one zero, their energies agreed within 0.13 meV per atom in nine of ten, but about one magnetic run in fifty ended in another state."}, "notes": ["A learned potential took the relaxation's first steps, and DFT finished it. No distortion of lower symmetry was looked for, except any that an order of spins or orbitals brings, so the crystal may be unstable against one.", "The values with spin–orbit coupling rest on a further run, with no atom moved and the spins started along c. All the others leave it out. In our tests on four compounds of Pb, formation energies lay 0.12 eV per atom below measured enthalpies on average without the coupling, and 0.03 below with it.", "The hull is built from a list of measured and predicted phases of these elements, in the same method. Most of those were relaxed by a learned potential and then loosely by DFT, which in a few left the potential's cell as it was.", "In our tests the cohesive energies of 22 transition metals missed by 0.4 eV per atom on average, and a compound carries its elements' errors in proportion.", "Without spin–orbit coupling, which lowers free atoms of Tl, Pb, Bi and Po, the cohesive energy is too high.", "A label such as Br1 counts that element's sites, in the structure's order.", "The formation energy is relative to fcc Pb, fcc Ir and solid Br₂.", "Our list of phases has no other structure of this formula, so none was compared.", "Its gap is called direct or indirect in the zone of the magnetic cell, which is twice as large as the crystal's primitive cell and folds its bands.", "Its two gaps alone don't show whether spin–orbit coupling has inverted the bands.", "Without spin–orbit coupling, the gap in r²SCAN+rVV10 of a compound of Pb, Bi or Po can be far wider than the real one, as it is in PbTe and Bi₂Te₃.", "r²SCAN+rVV10 can choose the wrong magnetic order, or give one to a crystal that really has none."], "values": {"formation_energy_eV_per_atom": -0.655, "energy_above_hull_meV_per_atom": 61, "cohesive_energy_eV_per_atom": 2.99, "band_gap_eV": 0.11, "gap_is_direct": false, "least_direct_gap_eV": 0.15, "density_g_per_cm3": 5.8, "volume_Å3_per_atom": 32.41, "magnetic_order": "antiferromagnetic", "kind_of_order_is_decided_in_this_method": true, "net_moment_μB_per_formula_unit": 0.0, "formation_energy_with_spin_orbit_eV_per_atom": -0.622, "band_gap_with_spin_orbit_eV": 0.25, "dimensions_of_bonding": 2, "is_polar": false, "nearest_neighbours_Å": {"Ir–Br": 2.47, "Pb–Br": 2.85}, "neighbours": {"Pb": "6 Br at 2.85 to 3.24 Å [1 more Br at 3.83 Å]", "Ir": "6 Br (4 at 2.47 and 2 at 2.51 Å) [IrBr₆ octahedron]", "Br1": "1 Ir at 2.51 Å and 1 Pb at 2.93 Å (Ir–Br–Pb 94°)", "Br2": "1 Ir at 2.47 Å and 2 Pb at 3.16 and 3.24 Å", "Br3": "1 Ir at 2.47 Å and 1 Pb at 3.07 Å (Ir–Br–Pb 103°)", "Br4": "2 Pb at 2.85 and 2.89 Å (93° apart)"}, "shortest_distances_of_other_pairs_Å": {"Pb–Pb": 3.87, "Pb–Ir": 3.98}, "lowest_mixture_of_other_formulas": [{"formula": "PbBr2", "space_group": "Pnma", "share_of_atoms": 0.545, "formation_energy_eV_per_atom": -1.055, "structure_is_from": "the Materials Project"}, {"formula": "IrBr3", "space_group": "C2/m", "share_of_atoms": 0.364, "formation_energy_eV_per_atom": -0.386, "structure_is_from": "the Materials Project"}, {"formula": "Br2", "share_of_atoms": 0.091}], "energy_above_that_mixture_meV_per_atom": 61}, "structure": {"cell": {"a": 6.893, "b": 7.39, "c": 7.748, "alpha": 86.61, "beta": 64.8, "gamma": 87.96}, "sites": [["Pb", "2i", 0.2113, 0.5384, 0.7386], ["Ir", "1a", 0, 0, 0], ["Br", "2i", 0.18, 0.9267, 0.6549], ["Br", "2i", 0.182, 0.7456, 0.0949], ["Br", "2i", 0.2986, 0.2028, 0.9486], ["Br", "2i", 0.3381, 0.4074, 0.3669]], "relaxed_in": "r²SCAN+rVV10", "before_relaxation": {"source": "a calculated one from the Alexandria database", "space_group": "C2/m", "cell": {"a": 14.865, "b": 6.856, "c": 7.459, "beta": 91.29}, "sites": [["Pb", "4i", 0.1341, 0, 0.5388], ["Ir", "2a", 0, 0, 0], ["Br", "4i", 0.1648, 0, 0.9347], ["Br", "4i", 0.3136, 0, 0.4245], ["Br", "8j", 0.0267, 0.2484, 0.2383]]}}, "notes_on_the_results": {"notes": ["The crystal's relaxation began in space group C2/m with 11 atoms in the primitive cell, and didn't keep that symmetry.", "Through its 6 Br, Pb shares edges with 2 Pb and 2 Ir. Through its 6 Br, Ir shares edges with 4 Pb.", "The strongest bonds, judged by their lengths, form layers, and the shortest contact between those is Br–Br at 3.48 Å.", "In a run with spin–orbit coupling, the spin density nearly cancels within each atom and over the cell, but it doesn't vanish. The magnetic orders were compared without the coupling, which can change which is lowest.", "The two runs' gaps are 0.25 eV with the coupling and 0.12 eV without it. The gap with the coupling is given as it stands, so its difference from the ground state's own gap includes the change of PAW data. The spins' common axis was held where it started, and another may be lower in energy.", "With spin–orbit coupling, Ir's spin density can point many ways within each atom, and r²SCAN has no unique form for that. The run with it takes the locally collinear form, which follows the spin's direction at each point. The gap and Ir's spin can depend strongly on that choice, and on the code. The projected form, which is the DFT code's default and takes only the spin along one axis, tends to give narrower gaps, and the multicollinear form wider ones. None is known to be the most accurate. We haven't tested this form's energies or densities of states against another code."]}, "run_times": {"relaxation_and_ground_state": ["The learned potential PET-MAD, first guess at the structure, which DFT may not use (11 atoms): 9 s on 4 vCPUs (AMD EPYC).", "r²SCAN+rVV10 single point, 2 runs (11 atoms): 13 s (50 k-points, light settings) and 27 s (36 k-points, spin-polarised) on 4 vCPUs (Intel Xeon).", "r²SCAN+rVV10 single point, 11 runs (spin-polarised, light settings): from 8 s (11 atoms, 72 k-points) to 30 s (22 atoms, 32 k-points) on 16 vCPUs (Intel Xeon), summing to 2.8 min.", "r²SCAN+rVV10 relaxation, 8 runs (spin-polarised): from 43 s (11 atoms, 288 k-points, 4 steps) to 5.5 min (22 atoms, 60 k-points, 15 steps) on 16 vCPUs (Intel Xeon), summing to 17 min.", "r²SCAN+rVV10 single point with band energies, 3 runs (22 atoms, 144 k-points, spin-polarised): from 74 s (bands at 15 k-points) to 4.4 min (bands at 146 k-points) on 16 vCPUs (Intel Xeon), summing to 7.7 min.", "r²SCAN+rVV10 single point with band energies (22 atoms, 18 k-points, bands at 17 k-points, spin-polarised): 18 s on 16 vCPUs (Intel Xeon).", "r²SCAN+rVV10+SOC single point with band energies (22 atoms, 18 k-points, bands at 17 k-points, with a search for the band edges over many further k-points): 2.4 min on 16 vCPUs (Intel Xeon).", "Together these used 8.0 vCPU-hours."]}}